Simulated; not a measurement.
{"formula": "Ti3Fe8In", "space_group": "R3m", "property": "relaxed structure and formation energy", "method": {"name": "r²SCAN", "program": "dft", "known_error": "On magnetic metals in our tests, it missed measured formation enthalpies by 0.08 eV per atom and volumes by 2% on average. Its competing phases and elements may have used any of our builds. Put on one zero, their energies agreed within 0.13 meV per atom in nine of ten, but about one magnetic run in fifty ended in another state."}, "notes": ["A learned potential took the relaxation's first steps, and DFT finished it. No distortion of lower symmetry was looked for, except any that an order of spins or orbitals brings, so the crystal may be unstable against one.", "The hull is built from a list of measured and predicted phases of these elements, in the same method. Most of those were relaxed by a learned potential and then loosely by DFT, which in a few left the potential's cell as it was.", "In our tests the cohesive energies of 22 transition metals missed by 0.4 eV per atom on average, and a compound carries its elements' errors in proportion.", "The states at the Fermi level are averaged over about 0.1 eV.", "A label such as Ti1 counts that element's sites, in the structure's order.", "Our list of phases has no other structure of this formula, so none was compared.", "r²SCAN puts the magnetic metals Cr, Fe and Co too low in energy beside many of their compounds, so one that has been made can seem unstable, most of all where that element is among its competing phases. In our tests, the formation energies of CoSb, Co₂P, Zr₂Co, HfCo₂, FeGe, FeSi and Cr₃Si lay about 0.1 to 0.2 eV per atom above measured ones, but those of Pt's alloys with Cr or Fe (CrPt₃, FePt, FePt₃ and Fe₃Pt) lay about as far below.", "r²SCAN can give a metal moments that are too large, or that the real one lacks, and can choose the wrong order."], "structure": {"cell": {"a": 4.86, "c": 23.892}, "sites": [["Ti", "3a", 0, 0, 0], ["Ti", "3a", 0, 0, 0.1251], ["Ti", "3a", 0, 0, 0.4999], ["Fe", "3a", 0, 0, 0.3123], ["Fe", "3a", 0, 0, 0.8118], ["Fe", "9b", 0.1661, 0.8339, 0.3966], ["Fe", "9b", 0.1677, 0.8323, 0.8941], ["In", "3a", 0, 0, 0.6248]], "relaxed_in": "r²SCAN", "before_relaxation": {"source": "a guess, made by putting other elements into a structure that a learned potential had relaxed, and scaling its cell", "space_group": "R3m", "cell": {"a": 4.835, "c": 23.684}, "sites": [["Ti", "3a", 0, 0, 0], ["Ti", "3a", 0, 0, 0.1268], ["Ti", "3a", 0, 0, 0.5065], ["Fe", "3a", 0, 0, 0.3147], ["Fe", "3a", 0, 0, 0.8151], ["Fe", "9b", 0.1671, 0.8329, 0.3976], ["Fe", "9b", 0.167, 0.833, 0.8992], ["In", "3a", 0, 0, 0.6294]]}}, "values": {"formation_energy_eV_per_atom": -0.162, "energy_above_hull_meV_per_atom": 9, "cohesive_energy_eV_per_atom": 4.64, "band_gap_eV": 0.0, "states_at_fermi_level_per_eV_per_atom": 0.5, "unenhanced_sommerfeld_coefficient_mJ_per_K2_per_mol_of_atoms": 1.19, "density_g_per_cm3": 7.19, "volume_Å3_per_atom": 13.58, "magnetic_order": "ferrimagnetic", "kind_of_order_is_decided_in_this_method": true, "net_moment_μB_per_formula_unit": 14.73, "dimensions_of_bonding": 3, "is_polar": true, "nearest_neighbours_Å": {"Fe–Fe": 2.41, "Ti–Fe": 2.81, "Fe–In": 2.85}, "neighbours": {"Ti1": "12 Fe (3 at 2.85, 6 at 2.86 and 3 at 2.90 Å), 3 In at 2.98 Å and 1 Ti at 2.99 Å", "Ti2": "12 Fe (3 at 2.81, 6 at 2.84 and 3 at 2.85 Å) and 4 Ti (3 at 2.98 and 1 at 2.99 Å)", "Ti3": "12 Fe (6 at 2.83, 3 at 2.84 and 3 at 2.85 Å), 3 Ti at 2.98 Å and 1 In at 2.98 Å", "Fe1": "6 Fe (3 at 2.45 and 3 at 2.46 Å), 3 In at 2.85 Å and 3 Ti at 2.85 Å [icosahedron]", "Fe2": "6 Fe (3 at 2.41 and 3 at 2.42 Å) and 6 Ti at 2.85 Å [icosahedron]", "Fe3": "6 Fe at 2.41 to 2.45 Å, 5 Ti (3 at 2.84 and 2 at 2.86 Å) and 1 In at 2.88 Å [icosahedron]", "Fe4": "6 Fe at 2.41 to 2.46 Å, 4 Ti (1 at 2.81, 2 at 2.83 and 1 at 2.90 Å) and 2 In at 2.87 Å [icosahedron]", "In": "12 Fe (3 at 2.85, 6 at 2.87 and 3 at 2.88 Å) and 4 Ti at 2.98 Å"}, "lowest_mixture_of_other_formulas": [{"formula": "TiFe2", "space_group": "Fd-3m", "share_of_atoms": 0.65, "formation_energy_eV_per_atom": -0.218, "structure_is_by_analogy": true}, {"formula": "Fe", "share_of_atoms": 0.233}, {"formula": "Ti2In5", "space_group": "P4/mbm", "share_of_atoms": 0.117, "formation_energy_eV_per_atom": -0.251, "structure_is_from": "the Materials Project"}], "energy_above_that_mixture_meV_per_atom": 9}, "notes_on_the_results": {"notes": ["The formation energy is relative to ω-Ti (lower in r²SCAN than its usual form), ferromagnetic bcc Fe and tetragonal In.", "The TiFe₂ in the mixture lies 7 meV per atom below a measured form, which is in space group P6_3/mmc (COD 1539904)."]}, "run_times": {"relaxation_and_ground_state": ["The learned potential PET-OMat, first guess at the structure, which DFT may not use (12 atoms): 9 s on 4 vCPUs (AMD EPYC).", "r²SCAN single point (12 atoms, 64 k-points, spin-polarised): 39 s on 4 vCPUs (AMD EPYC).", "r²SCAN relaxation, 2 runs (12 atoms, 256 k-points, spin-polarised): 23 s (6 steps) and 96 s (7 steps) on 16 vCPUs.", "r²SCAN single point, 26 runs (12 atoms, 256 k-points, light settings): from 14 s to 60 s (spin-polarised) on 4 vCPUs (AMD EPYC), summing to 14 min.", "r²SCAN single point, 31 runs (spin-polarised): from 11 s (24 atoms, 128 k-points, light settings) to 55 s (12 atoms, 500 k-points) on 16 vCPUs, summing to 10 min.", "r²SCAN single point with band energies (12 atoms, 500 k-points, bands at 154 k-points, spin-polarised): 39 s on 16 vCPUs (AMD EPYC).", "Together these used 4.5 vCPU-hours."]}}